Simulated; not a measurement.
{"formula": "SrMoO3", "space_group": "P4/mmm", "property": "shifts of the vibrations at Γ with pressure", "method": {"name": "harmonic modes at Γ, from force constants by displacements in r²SCAN+U, in cells with 2% less and more volume, with the shape and atoms relaxed, in the same magnetic order", "program": "The DFT code, with our own scripts for the modes and their slopes", "known_error": "In our only test on a metal, Sb, the slope was nearly twice the measured one, while in 14 insulators without moments, half of 62 measured slopes, all under 10 cm⁻¹ per GPa, were met within 0.4."}, "notes": ["A Grüneisen parameter is −d ln ν/d ln V, and a slope is that times the frequency over the bulk modulus, both at zero pressure and 0 K.", "In our tests, two codes' Grüneisen parameters differed by up to 0.15 for lines above 170 cm⁻¹, and mostly by up to 0.4 for those from 90 to 150, and none under 90 was compared. For a line near 90 cm⁻¹ that pressure softens fast, they were −5.9 and −4.4.", "The k-points can move a metal's low modes far: in our tests a denser mesh raised one by half in one metal, and made a large imaginary one real in another.", "The remaining notes are on the crystal's structure and ground state.", "r²SCAN+U can choose the wrong magnetic order, or give one to a crystal that really has none.", "With a U, an order of the d orbitals can distort a crystal far more than it really does."], "caution": "Some of these results are doubtful; see the notes after them.", "values": {"highest_mode_slope_cm-1_per_GPa": 8.3, "highest_mode_gruneisen_parameter": 2.28, "least_gruneisen_parameter_of_modes_from_50_cm-1": 0.63, "modes": [{"frequency_cm-1": 92, "symmetry": "A2u", "allowed_in": "infrared", "gruneisen_parameter": 5.4, "slope_cm-1_per_GPa": 2.7, "kinetic_energy_and_motion": "Sr 61%, Mo 20%, O 19%"}, {"frequency_cm-1": 108, "symmetry": "Eu", "allowed_in": "infrared", "gruneisen_parameter": 4.0, "slope_cm-1_per_GPa": 2.4, "kinetic_energy_and_motion": "Sr 61%, Mo 20%, O 18%"}, {"frequency_cm-1": 260, "symmetry": "B2u", "allowed_in": "neither Raman nor infrared", "gruneisen_parameter": 0.76, "slope_cm-1_per_GPa": 1.1, "kinetic_energy_and_motion": "O 100%"}, {"frequency_cm-1": 274, "symmetry": "Eu", "allowed_in": "infrared", "gruneisen_parameter": 0.72, "slope_cm-1_per_GPa": 1.1, "kinetic_energy_and_motion": "O 96%"}, {"frequency_cm-1": 321, "symmetry": "A2u", "allowed_in": "infrared", "gruneisen_parameter": 0.63, "slope_cm-1_per_GPa": 1.1, "kinetic_energy_and_motion": "O 69%, Mo 31%"}, {"frequency_cm-1": 366, "symmetry": "Eu", "allowed_in": "infrared", "gruneisen_parameter": 0.77, "slope_cm-1_per_GPa": 1.6, "kinetic_energy_and_motion": "O 70%, Mo 29%"}, {"frequency_cm-1": 578, "symmetry": "Eu", "allowed_in": "infrared", "gruneisen_parameter": 2.74, "slope_cm-1_per_GPa": 8.8, "kinetic_energy_and_motion": "O 95%; stretches Mo–O"}, {"frequency_cm-1": 656, "symmetry": "A2u", "allowed_in": "infrared", "gruneisen_parameter": 2.28, "slope_cm-1_per_GPa": 8.3, "kinetic_energy_and_motion": "O 92%; stretches Mo–O"}], "bulk_modulus_GPa": 181, "percent_change_of_axes_for_1_percent_of_volume": {"a": 0.37, "c": 0.27}}, "structure": {"cell": {"a": 4.063, "c": 3.905}, "sites": [["Sr", "1a", 0, 0, 0], ["Mo", "1d", 0.5, 0.5, 0.5], ["O", "1c", 0.5, 0.5, 0], ["O", "2e", 0, 0.5, 0.5]], "relaxed_in": "r²SCAN+U (U = 2.7 eV on Mo)", "starting_structure": "a calculated one from the Materials Project"}, "ground_state": {"method": "r²SCAN+U", "program": "dft", "energy_above_hull_meV_per_atom": 30, "magnetic_order": "antiferromagnetic"}, "notes_on_the_results": {"notes": ["If it's really a metal, free electrons largely hide the infrared lines.", "Its harmonic spectrum, by frozen waves, has a mode of 1674i cm⁻¹ at A, so the crystal may distort at 0 K, and all of this is for the undistorted structure. With a Hubbard U, so large an imaginary mode probably means that the electrons' calculated state is itself unstable, or nearly so, to an order of charges or orbitals that its cell or symmetry leaves out. It then doesn't show that the real crystal distorts. The numbers here are for that same state, and may be far off. r²SCAN can invent an imaginary mode in a magnetic metal: in our test it gave a stable ferromagnet (hcp Co) a large one, in two programs.", "The remaining notes are on the crystal's structure and ground state.", "The crystal's relaxation began in space group Pm-3m with 5 atoms in the primitive cell, and didn't keep that symmetry.", "The crystal lies 30 meV per atom above another structure of this formula, one from the Materials Project in space group P-1.", "The crystal comes out as a metal with its U, which suits insulators: a U favours moments, and an order of charges or orbitals that would open a gap can be missed."]}, "run_times": {"this_property": ["r²SCAN+U relaxation in a fixed cell, 5 runs (10 atoms, 648 k-points, spin-polarised, 1 step): 24 to 40 s each on 16 vCPUs, summing to 2.5 min.", "r²SCAN+U finite-difference Γ-point phonons with their ground state, 3 runs (10 atoms, 648 k-points, spin-polarised): 4.4 to 6.7 min each on 16 vCPUs (AMD EPYC), summing to 16 min.", "Together these used 4.9 vCPU-hours."]}}